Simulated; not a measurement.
{"formula": "Rh7IrPt4", "space_group": "P-3m1", "property": "plasma frequency and Fermi velocity", "method": {"name": "r²SCAN", "program": "The DFT code and BoltzTraP2 26.3.1", "known_error": "In our tests on 28 metals, its plasma frequencies missed the measured ones by 13% in the median and were mostly too high, most of all in the magnets Fe and FeSn, at 1.7 and 2.6 times the measured."}, "notes": ["BoltzTraP2 interpolated the bands from 6389 irreducible k-points. The sums over the Fermi surface are at 300 K, without spin–orbit coupling. The plasma frequency is Drude's, unscreened. All electrons are taken to have one mean free path λ, which isn't calculated. Correlations that make electrons heavier are left out.", "These are the figures of the magnetic order that is given, and can change much with that order."], "caution": "The crystal's structure or ground state is in some doubt; see the notes after the results.", "structure": {"cell": {"a": 2.724, "c": 26.71}, "sites": [["Rh", "1a", 0, 0, 0], ["Rh", "2c", 0, 0, 0.2486], ["Rh", "2d", "1/3", "2/3", 0.1689], ["Rh", "2d", "1/3", "2/3", 0.4191], ["Ir", "1b", 0, 0, 0.5], ["Pt", "2d", "1/3", "2/3", 0.6663], ["Pt", "2d", "1/3", "2/3", 0.9158]], "relaxed_in": "r²SCAN", "starting_structure": "a calculated one from the Alexandria database"}, "values": {"plasma_frequency_eV": 7.21, "rms_fermi_velocity_1e5_m_per_s": 4.45, "resistivity_times_mean_free_path_1e-16_ohm_m2": 4.61, "lowest_plasma_frequency_eV": 5.59, "highest_plasma_frequency_eV": 7.9, "resistivity_times_mean_free_path_along_best_axis_1e-16_ohm_m2": 3.88, "resistivity_times_mean_free_path_along_worst_axis_1e-16_ohm_m2": 7.4}, "ground_state": {"method": "r²SCAN", "program": "dft", "energy_above_hull_meV_per_atom": 21, "magnetic_order": "ferromagnetic", "kind_of_order_is_decided_in_this_method": false}, "notes_on_the_results": {"notes": ["The plasma frequency is 7.90 eV in the ab plane and 5.59 along c, with a root mean square of 7.21.", "The resistivity times λ is 3.88 × 10⁻¹⁶ Ω m² in the ab plane and 7.40 along c, with a harmonic mean of 4.61.", "The mean plasma frequency is 5.07 eV for the majority spin and 5.14 eV for the minority spin, which add in squares. In these sums the two spins have 0.75 and 0.70 states per eV and atom, with root-mean-square velocities of 4.34 and 4.56 × 10⁵ m/s. With one relaxation time, the current's spin polarisation is 1%, in favour of the minority spin.", "The remaining notes are on the crystal's structure and ground state.", "The magnetic order is undecided, since the lowest states are too close to rank with confidence. DFT often gives a metal weak moments that the real one lacks, so this one's may not be real."]}, "run_times": {"this_property": ["r²SCAN single point with band energies, 47 runs (12 atoms, 648 k-points, spin-polarised): from 24 s (bands at 122 k-points) to 1.9 min (bands at 306 k-points) on 16 vCPUs, summing to 41 min.", "BoltzTraP2, band interpolation and Boltzmann transport, 5 runs (12 atoms): from 13 s (60 bands, 61 irreducible k-points) to 95 s (62 bands, 2,754 irreducible k-points) on 4 vCPUs (AMD EPYC), summing to 2.9 min.", "BoltzTraP2, band interpolation and Boltzmann transport (12 atoms, 62 bands, 6,389 irreducible k-points): 4.0 min on 32 vCPUs (Intel Xeon).", "Together these used 13 vCPU-hours."]}}